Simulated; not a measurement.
{"material": "amorphous Bi₆₁Al₁₅Ti₁₃Ge₁₁ oxide", "family": "optical oxide films and glasses", "design": {"base": "Bi", "second": "Ge", "second_percent": 11, "third": "Ti", "third_percent": 13, "fourth": "Al", "fourth_percent": 15}, "nominal_atomic_percent": {"Al": 5.73, "Bi": 23.28, "Ge": 4.2, "O": 61.83, "Ti": 4.96}, "method": "The learned potential PET-MAD-S 1.6 cooled 6 melts of about 101 atoms (starting temperature 3400 to 3900 K) at 74 to 85 K/ps, with its pressure corrected to DFT's, to 45% of their starting temperature, and then to 300 K in a few ps. r²SCAN+rVV10 then relaxed each glass's atoms and volume at 0 K. Springs kept the hot anions from pairing. So fast a quench leaves more disorder than a real glass has, and the composition may really crystallise or unmix. VASP then calculated the cells in r²SCAN+rVV10 at one k-point, without spin. A cell counts as relaxed if no force is over 0.15 eV/Å. A learned potential proposes how the ions follow a strain or a field, and directions in which it slides are pinned. That can leave one cell's modulus a fifth too high. The moduli are Voigt's averages, an upper bound. Neighbours are counted within 1.32 times the cation's usual distance to its three nearest anions, and their means are over the cations. The mean bond length averages each kind of bond's median. The formation energy is from the elements' crystals and molecules, whose runs had their own cutoff and k-meshes, with no correction. The electrons' responses are plain r²SCAN's. ε∞ and the Born charges are from our DFT code, by perturbation theory on a 3×3×3 mesh, and the ions' part of κ from its r²SCAN+rVV10 forces at one k-point. For the charges and the ions' part, our DFT code first relaxed each cell's atoms and volume again, in r²SCAN+rVV10. ε∞, the other values and any relaxed structure shown are of the cells as VASP had relaxed them. The spectrum is VASP's, of independent electrons on a 2×2×2 mesh, with the empty bands raised by HSE06's shift. Tauc's line is fitted where α is 30,000 to 200,000 per cm, and no gap is given where it ends well below the cells' lowest transitions. The index is at 633 nm, from our DFT code's ε∞, with that spectrum's dispersion.", "check_against_measurements": {"summary": "Against measurements on dense films and bulk glasses of oxides and oxynitrides, this method's mean error, and its root-mean-square error in a change, were: density 1% low and 5% (45 cases); Young's modulus 18% low and 21% (29 cases); index 1% high and 3% (34 cases); dielectric constant κ 3% low and 37% (76 cases); Tauc gap 13% low and 23% (31 cases, and 1 with no value). Over amorphous materials of all sorts, they were 1% high and 2% for 50 bond lengths, and 1% high and 13% for 53 coordination numbers. No formation energy or thermal conductivity was compared. Those cases had ε∞, the Born charges and the forces from VASP, so the index and κ with our DFT code's haven't been compared with measurements.", "properties": {"density": {"bar": "met", "least_change_taken_as_resolved": "12%"}, "Young's modulus": {"bar": "missed, with an error in a change of 21% (23% among films), against a bar of 11% and 64% for predicting no change", "least_change_taken_as_resolved": "26%"}, "refractive index": {"bar": "missed, with an error in a change of 4.1% among films, against a bar of 3.5% and 19% for predicting no change", "least_change_taken_as_resolved": "7%"}, "dielectric constant κ": {"bar": "missed, with an error in a change of 37% (45% among films), against a bar of 15% and 90% for predicting no change", "least_change_taken_as_resolved": "57%"}, "Tauc gap": {"bar": "missed, with an error in a change of 23%, against a bar of 9% and 39% for predicting no change", "least_change_taken_as_resolved": "26%"}, "mean bond length": {"bar": "missed, with an error in a change of 2.7% among films, against a bar of 2% and 22% for predicting no change", "least_change_taken_as_resolved": "4%"}, "mean coordination number": {"bar": "missed, with an error in a change of 13% (15% among films), against a bar of 10% and 69% for predicting no change", "least_change_taken_as_resolved": "17%"}}}, "density_g_per_cm3": {"mean": 7.158, "standard_error": 0.07, "cells": 6}, "youngs_modulus_gpa": {"mean": 62.891, "standard_error": 3.335, "cells": 6}, "refractive_index": {"mean": 2.272, "standard_error": 0.018, "cells": 4}, "static_dielectric_constant": {"mean": 27.583, "standard_error": 1.928, "cells": 4}, "tauc_gap_ev": {"mean": 3.504, "standard_error": 0.02, "cells": 4}, "mean_coordination": {"mean": 5.126, "standard_error": 0.06, "cells": 6}, "mean_bond_length_angstrom": {"mean": 2.149, "standard_error": 0.006, "cells": 6}, "formation_energy_ev_per_atom": {"mean": -1.951, "standard_error": 0.007, "cells": 6}, "reuss_lower_bound_on_youngs_modulus_gpa": 58.502, "neighbours": {"Al": {"O": {"number": 4.229, "median_distance_angstrom": 1.779}}, "Bi": {"O": {"number": 5.539, "median_distance_angstrom": 2.321}}, "Ge": {"O": {"number": 4.28, "median_distance_angstrom": 1.773}}, "O": {"Al": {"number": 0.396, "median_distance_angstrom": 1.779}, "Bi": {"number": 2.088, "median_distance_angstrom": 2.321}, "Ge": {"number": 0.286, "median_distance_angstrom": 1.773}, "Ti": {"number": 0.396, "median_distance_angstrom": 1.881}}, "Ti": {"O": {"number": 4.933, "median_distance_angstrom": 1.881}}}, "spectrum": {"note": "Near and below the gap it includes the defect states that so fast a quench leaves.", "photon_energy_ev": [2.5, 3.0, 3.5, 4.0, 4.5, 5.0, 5.5, 6.0, 6.5], "epsilon_2": [0.0, 0.0, 0.034, 0.586, 2.051, 3.592, 4.988, 6.022, 6.306]}, "notes_on_the_results": {"remarks": ["Cell 4's response to a field is kept, but is doubtful. Our DFT code's relaxation rearranged it, moving an atom by 1.9 Å, so the ions' part of its κ is of a different structure from its other values.", "HSE06's highest filled and lowest empty levels at Γ, which may be a defect's, lie 3.40, 3.59, 3.50, 3.79 eV apart in the cells. It puts the six levels on each side of the gap 0.81 eV further apart, on average, than r²SCAN does.", "Tauc's line is fitted to the cells' mean r²SCAN spectrum of independent electrons, raised by that much, where α is 30,000 to 200,000 cm⁻¹. α first reaches 10,000 cm⁻¹ at 3.65 eV and 100,000 cm⁻¹ at 4.25 eV.", "The cells' own indices are 2.304, 2.243, 2.301, 2.240, and those cells' mean density is 7.209 g/cm³."]}, "run_times": ["r²SCAN response to a field in our DFT code, 8 runs (100 to 102 atoms): 31 to 51 s each on one H100.", "r²SCAN+rVV10 relaxation in our DFT code, 4 runs (100 to 102 atoms): 81 to 278 s each on 8 vCPUs (AMD EPYC, Intel Xeon).", "r²SCAN+rVV10 force constants in our DFT code, along moves proposed by the learned potential PET-MAD-S 1.6, 4 runs (100 to 102 atoms): 170 to 743 s each on 8 vCPUs (AMD EPYC, Intel Xeon)."]}